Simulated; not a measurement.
{"formula": "RbKH", "space_group": "R-3m", "property": "relaxed structure and formation energy", "method": {"name": "r²SCAN+rVV10", "program": "dft"}, "notes": ["A learned potential took the relaxation's first steps, and DFT finished it. No distortion of lower symmetry was looked for, except any that an order of spins or orbitals brings, so the crystal may be unstable against one.", "The hull is built from a list of measured and predicted phases of these elements, in the same method. Most of those were relaxed by a learned potential and then loosely by DFT, which in a few left the potential's cell as it was.", "The states at the Fermi level are averaged over about 0.1 eV.", "The formation energy leaves out zero-point energy, which matters with so much hydrogen.", "A label such as K1 counts that element's sites, in the structure's order.", "The formation energy is relative to bcc Rb, bcc K and H₂ molecules.", "Our list of phases has no other structure of this formula, so none was compared."], "structure": {"cell": {"a": 4.302, "c": 45.155}, "sites": [["Rb", "6c", 0, 0, 0.2391], ["K", "3a", 0, 0, 0], ["K", "3b", 0, 0, 0.5], ["H", "6c", 0, 0, 0.1326]], "relaxed_in": "r²SCAN+rVV10", "before_relaxation": {"source": "a calculated one from the Alexandria database", "space_group": "C2", "cell": {"a": 7.5, "b": 4.326, "c": 15.059, "beta": 99.26}, "sites": [["Rb", "4c", 0.2386, 0, 0.2238], ["K", "2a", 0, 0.5008, 0], ["K", "2b", 0, 0.9837, 0.5], ["H", "4c", 0.1327, 0.0005, 0.8943]]}}, "values": {"formation_energy_eV_per_atom": -0.14, "energy_above_hull_meV_per_atom": 66, "cohesive_energy_eV_per_atom": 1.5, "band_gap_eV": 0.0, "states_at_fermi_level_per_eV_per_atom": 0.27, "unenhanced_sommerfeld_coefficient_mJ_per_K2_per_mol_of_atoms": 0.65, "density_g_per_cm3": 1.73, "volume_Å3_per_atom": 40.21, "magnetic_order": "none", "dimensions_of_bonding": 3, "is_polar": false, "nearest_neighbours_Å": {"K–H": 2.92, "Rb–H": 3.03, "K–K": 4.3}, "neighbours": {"Rb": "3 H at 3.03 Å, 6 K (3 at 4.11 and 3 at 4.93 Å) and 6 Rb at 4.30 Å", "K1": "6 K at 4.30 Å and 6 Rb at 4.93 Å [cuboctahedron]", "K2": "6 H at 2.92 Å [KH₆ octahedron, angles 85 to 95°]", "H": "3 K at 2.92 Å and 3 Rb at 3.03 Å [HK₃Rb₃ octahedron, angles 87 to 95°]"}, "lowest_mixture_of_other_formulas": [{"formula": "KH", "space_group": "Fm-3m", "share_of_atoms": 0.667, "formation_energy_eV_per_atom": -0.309, "structure_is_from": "the Materials Project"}, {"formula": "Rb", "share_of_atoms": 0.333}], "energy_above_that_mixture_meV_per_atom": 66}, "notes_on_the_results": {"notes": ["The crystal's relaxation began in space group C2 with 6 atoms in the primitive cell, and ended within 0.03 Å of the higher symmetry of space group R-3m.", "The relaxation ended with a net 0.17 μB in its cell of 6 atoms, which counts as only a trace, so the final run had no spin."], "on_the_method": {"known_error": "On compounds with a large volume per atom in our tests, it missed measured formation enthalpies by 0.06 eV per atom and volumes by 1.7% on average. Its competing phases and elements may have used any of our builds. Put on one zero, their energies agreed within 0.13 meV per atom in nine of ten, but about one magnetic run in fifty ended in another state."}}, "run_times": {"relaxation_and_ground_state": ["The learned potential PET-MAD, first guess at the structure, which DFT may not use (6 atoms): 15 s on 4 vCPUs (AMD EPYC).", "r²SCAN+rVV10 single point, 3 runs (6 atoms): from 9 s (128 k-points, light settings) to 24 s (36 k-points, spin-polarised) on 4 vCPUs (Intel Xeon), summing to 49 s.", "r²SCAN+rVV10 relaxation, 2 runs (6 atoms): 25 s (432 k-points, 5 steps) and 30 s (162 k-points, spin-polarised, 7 steps) on 16 vCPUs (Intel Xeon).", "r²SCAN+rVV10 single point with band energies (6 atoms, 200 k-points, bands at 274 k-points): 9 s on 16 vCPUs (Intel Xeon).", "Together these used 21 vCPU-minutes."]}}